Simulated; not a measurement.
{"formula": "Li3SmDy2Se6", "space_group": "C2/m", "property": "electric field gradients and quadrupole couplings", "method": {"name": "r²SCAN", "program": "our DFT code", "known_error": "In our tests on 74 crystals, 83 quadrupole couplings of various elements lay typically 10% from the measured ones, and within 25% four times in five, though small ones can be far off."}, "notes": ["The gradients are for atoms at rest. Vzz is the tensor's principal value of largest size. A coupling is the size of eQVzz/h, for the isotope's tabulated quadrupole moment Q (Stone, IAEA, INDC(NDS)-0833, 2021). A site's number counts its element's sites in the structure's order.", "Any hyperfine field from the 4f moments of Sm and Dy is left out.", "The remaining notes are on the crystal's structure and ground state.", "Sm and Dy are calculated as trivalent, with their 4f electrons held in the core, so those moments and levels are left out. Their PAW files are pslibrary's, regenerated with an added f projector that was set by agreement with VASP.", "Sm's empty 4f level may really lie below the conduction band, and narrow the gap.", "The gap in r²SCAN is typically 20 to 30% too narrow, by our tests."], "caution": "Some of these results are doubtful; see the notes after them.", "values": {"sites": {"Li1": {"Vzz_1e21_V_per_m2": -0.02, "asymmetry": 0.96, "Vzz_axis": "towards a neighbouring Se", "isotope": "7Li", "quadrupole_coupling_size_MHz": 0.02, "highest_NQR_line_MHz": 0.011}, "Li2": {"Vzz_1e21_V_per_m2": 0.015, "asymmetry": 0.19, "Vzz_axis": "along c", "isotope": "7Li", "quadrupole_coupling_size_MHz": 0.014, "highest_NQR_line_MHz": 0.007}, "Sm": {"Vzz_1e21_V_per_m2": null}, "Dy": {"Vzz_1e21_V_per_m2": null}, "Se1": {"Vzz_1e21_V_per_m2": -0.55, "asymmetry": 0.56}, "Se2": {"Vzz_1e21_V_per_m2": -0.59, "asymmetry": 0.75}}}, "structure": {"cell": {"a": 7.072, "b": 12.252, "c": 6.913, "beta": 109.92}, "sites": [["Li", "2a", 0, 0, 0], ["Li", "4g", 0, 0.332, 0], ["Sm", "2d", 0, 0.5, 0.5], ["Dy", "4h", 0, 0.1666, 0.5], ["Se", "4i", 0.2457, 0, 0.7533], ["Se", "8j", 0.2466, 0.1694, 0.2477]], "relaxed_in": "r²SCAN", "starting_structure": "a calculated one from the Alexandria database"}, "ground_state": {"method": "r²SCAN", "program": "our DFT code", "energy_above_hull_meV_per_atom": 1, "magnetic_order_without_4f_moments": "none"}, "notes_on_the_results": {"notes": ["In 10²¹ V/m², Vzz comes out as +1.67 (asymmetry 0.15) at Sm and +0.58 (asymmetry 0.29) at Dy. That isn't given as a value, since the 4f electrons are frozen as a round shell, which leaves out their own gradient.", "Where the asymmetry is near 1, Vzz's sign and axis say little."]}, "run_times": {"this_property": ["Our DFT code, r²SCAN single point with electric field gradients (12 atoms, 135 k-points): 11 s on 4 vCPUs (AMD EPYC)."]}}